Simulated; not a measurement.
{"formula": "La5Ru2In", "space_group": "I4/mcm", "property": "relaxed structure and formation energy", "method": {"name": "r²SCAN", "program": "dft", "known_error": "On alloys and other crystals with few anions or none in our tests, it missed measured formation enthalpies by 0.05 eV per atom and volumes by 1.5% on average. Its competing phases and elements may have used any of our builds. Put on one zero, their energies agreed within 0.13 meV per atom in nine of ten, but about one magnetic run in fifty ended in another state."}, "notes": ["A learned potential took the relaxation's first steps, and DFT finished it. No distortion of lower symmetry was looked for, except any that an order of spins or orbitals brings, so the crystal may be unstable against one.", "The hull is built from a list of measured and predicted phases of these elements, in the same method. Most of those were relaxed by a learned potential and then loosely by DFT, which in a few left the potential's cell as it was.", "In our tests the cohesive energies of 22 transition metals missed by 0.4 eV per atom on average, and a compound carries its elements' errors in proportion.", "The states at the Fermi level are averaged over about 0.1 eV.", "A label such as La1 counts that element's sites, in the structure's order.", "The formation energy is relative to double hcp La, hcp Ru and tetragonal In.", "Our list of phases has no other structure of this formula, so none was compared."], "values": {"formation_energy_eV_per_atom": -0.396, "energy_above_hull_meV_per_atom": 38, "cohesive_energy_eV_per_atom": 4.73, "band_gap_eV": 0.0, "states_at_fermi_level_per_eV_per_atom": 0.98, "unenhanced_sommerfeld_coefficient_mJ_per_K2_per_mol_of_atoms": 2.31, "density_g_per_cm3": 7.18, "volume_Å3_per_atom": 29.23, "magnetic_order": "none", "dimensions_of_bonding": 3, "is_polar": false, "nearest_neighbours_Å": {"La–Ru": 2.86, "La–In": 3.48}, "neighbours": {"La1": "4 Ru at 3.07 Å, 8 La at 3.52 Å and 2 In at 3.66 Å", "La2": "3 Ru (1 at 2.86 and 2 at 3.10 Å), 2 In at 3.48 Å and 4 La (2 at 3.52, 1 at 3.73 and 1 at 3.74 Å)", "Ru": "8 La (2 at 2.86, 2 at 3.07 and 4 at 3.10 Å) and 1 Ru at 3.23 Å", "In": "10 La (8 at 3.48 and 2 at 3.66 Å)"}, "lowest_mixture_of_other_formulas": [{"formula": "La3RuIn", "space_group": "P6_3/mmc", "share_of_atoms": 0.625, "formation_energy_eV_per_atom": -0.502, "structure_is_from": "OQMD"}, {"formula": "La2Ru", "space_group": "Pnma", "share_of_atoms": 0.375, "formation_energy_eV_per_atom": -0.319, "structure_is_from": "OQMD"}], "energy_above_that_mixture_meV_per_atom": 38}, "structure": {"cell": {"a": 7.992, "c": 14.648}, "sites": [["La", "4c", 0, 0, 0], ["La", "16l", 0.1656, 0.6656, 0.1274], ["Ru", "8h", 0.3569, 0.8569, 0], ["In", "4a", 0, 0, 0.25]], "relaxed_in": "r²SCAN", "before_relaxation": {"source": "a calculated one from the Alexandria database", "space_group": "I4/mcm", "cell": {"a": 8.028, "c": 14.482}, "sites": [["La", "4c", 0, 0, 0], ["La", "16l", 0.1637, 0.6637, 0.129], ["Ru", "8h", 0.3586, 0.8586, 0], ["In", "4a", 0, 0, 0.25]]}}, "notes_on_the_results": {"notes": ["The relaxed crystal is itself among the listed phases, one from Alexandria.", "No lower state came from starting with parallel or opposed spins."]}, "run_times": {"relaxation_and_ground_state": ["The learned potential PET-MAD, first guess at the structure, which DFT may not use (16 atoms): 13 s on 4 vCPUs (AMD EPYC).", "r²SCAN single point, 11 runs (16 atoms): from 18 s (75 k-points, light settings) to 63 s (75 k-points, spin-polarised, light settings) on 4 vCPUs (AMD EPYC), summing to 7.9 min.", "r²SCAN single point, 8 runs (spin-polarised, light settings): from 15 s to 50 s (both of those: 16 atoms, 75 k-points) on 16 vCPUs (AMD EPYC), summing to 3.7 min.", "r²SCAN relaxation (16 atoms, 5×5×5 k-mesh, 7 steps): 24 s on 16 vCPUs (AMD EPYC).", "r²SCAN single point with band energies (16 atoms, 5×5×5 k-mesh, bands at 61 k-points): 29 s on 16 vCPUs (AMD EPYC).", "Together these used 1.8 vCPU-hours."]}}